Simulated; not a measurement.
{"material": "amorphous SiO₂/largely crystalline HfO₂ with an oxide layer of 75% Sc and 25% Be", "family": "dipole layers between amorphous silica and largely crystalline hafnia", "design": {"dopant": "Be", "codopant": "Sc", "share": 75}, "added_cations_1e14_per_cm2": {"Be": 1.81, "Sc": 5.44}, "method": "Learned potentials made this structure. NEP89 quenched the two films, and PET-MAD relaxed them, and then, with every mass set to 25 u, melted the middle of the stack at 5000 K, held it at 3200 K for 4.5 ps, cooled it to 1400 K in 9 ps and then to 100 K, and relaxed it. r²SCAN at 500 eV (PAW, Γ point, dipole correction) then relaxed it for up to 12 steps, towards 0.12 eV/Å. Atoms tagged 0 stayed where the potentials put them, and those tagged 2 moved as one body. The undoped stacks' and crystalline oxides' values were calculated beforehand in the DFT code, with the same PAW files. A threshold shift is the vacuum step of a blank, which is the same stack with a layer of HfO₂, less this stack's.", "check_against_measurements": "This method missed its check: for six elements, differences between mean shifts were 0.32 V off, where 0.25 was allowed and predicting no change gives 0.44. That supports a large change's direction, and not its size. The other quantities are unchecked. No measured shift was compared for Be. Measured with Sc alone, in other stacks: −0.05 V for a whole film of its oxide, with fixed charge taken out (Adachi et al., ECS Transactions 11(4), 157, 2007).", "limits": "There is no silicon channel, gate metal or fixed charge, and the layer was put at the interface by hand. The potentials have no explicit long-range electrostatics. PET-MAD's energies favour large dipoles more than r²SCAN's do, so it probably exaggerates differences between layers. The slab's free faces can set its gap. The melt's height is fixed by an assumed volume for each oxide, which the added thickness mostly repeats.", "note": "This is one small glass. Its step scatters from glass to glass by 0.6 to 1.2 V, depending on the layer, so only the mean of many is a prediction. A state's shares are as the DFT code divides it among the atoms, and another division would give other shares.", "zero_of_the_shifts": "The blank only adds HfO₂ to HfO₂, which should shift nothing, yet its vacuum step lies 0.26 ± 0.05 V from that of the stack with no layer, for an unknown cause. So the zero of these shifts is unsure by about that much, and those from the blank were mostly more negative than the measured ones. This layer's mean shift is negative from the blank and positive from the stack with no layer, so the calculation doesn't show which way it moves a threshold.", "threshold_shift_of_all_cells_V": {"mean": -0.103, "standard_error": 0.061, "cells": 128, "mean_from_the_stack_with_no_layer": 0.162}, "r2SCAN": {"vacuum_step_hafnia_less_silica_eV": -2.702, "slab_gap_eV": 2.511, "highest_filled_state_shares": {"O": 0.93, "Si": 0.03, "Hf": 0.0, "Sc": 0.01, "Be": 0.03}, "lowest_empty_state_shares": {"O": 0.37, "Si": 0.0, "Hf": 0.47, "Sc": 0.15, "Be": 0.0}, "threshold_shift_V": 1.647, "largest_force_left_eV_per_angstrom": 0.112, "dopants": {"Be": {"effective_coordination_number": 2.82, "oxygen_bond_angstrom": 1.527, "share_of_its_oxygens_on_Si": 0.67, "share_of_its_oxygens_on_Hf": 0.33}, "Sc": {"effective_coordination_number": 4.58, "oxygen_bond_angstrom": 2.063, "share_of_its_oxygens_on_Si": 0.46, "share_of_its_oxygens_on_Hf": 0.58}}, "Si_O_Si_bridges": 39, "oxygens_on_one_Si": 18, "O_O_bonds": 0}, "structure_from_the_learned_potentials": {"cell_angstrom": [10.5, 10.5, 28.0], "elements": "O Si O O O Si Si Si Si O O Si O O Si O O Si O O O Si O O O O O Si Si Si O O O O O Si O Si O Si O O O Si Si O O O Si Si O O Si O Si O O O O O O Si O O Si O O O O O O Si Hf O O Hf O Hf O Hf O O Hf O Hf O O O O O Hf Hf Hf O O Hf O O O Hf O Hf O Hf O O O O Hf Hf Hf Hf O Hf O O O Hf O O O O O Hf O Hf O O O O Hf O O O O Hf O O O O O Hf O O Sc Sc O Sc Sc O O Sc O Be O Sc O O Be O O O O", "tags": "0001011010000111101011011110001101000101110000011001111010000110010101112222112111222211111122212211222211112211122221122121221111122111212222111111111111111111111", "positions_angstrom": [[9.705, 2.914, 5.092], [5.353, 4.503, 6.503], [2.316, 9.972, 5.617], [2.617, 5.839, 11.769], [0.91, 6.389, 7.432], [8.378, 6.912, 13.455], [1.638, 9.98, 11.835], [0.956, 6.766, 5.833], [0.197, 6.673, 13.928], [6.154, 0.969, 7.698], [7.594, 1.298, 5.53], [10.492, 2.656, 8.242], [0.578, 3.699, 7.147], [7.035, 6.037, 13.335], [2.204, 4.444, 10.979], [1.913, 7.4, 9.832], [1.812, 10.186, 10.249], [9.18, 1.547, 5.868], [5.743, 8.141, 8.976], [6.654, 5.392, 6.123], [8.562, 4.307, 11.738], [2.726, 7.348, 11.223], [1.204, 1.643, 8.62], [0.16, 10.255, 12.39], [9.771, 6.972, 12.597], [2.761, 0.249, 12.721], [5.94, 3.499, 10.394], [7.882, 5.614, 7.129], [3.874, 9.891, 6.153], [2.011, 6.292, 8.618], [9.924, 3.782, 15.609], [6.543, 5.938, 10.03], [5.508, 2.968, 5.986], [4.2, 7.939, 11.557], [10.183, 0.298, 5.519], [0.75, 9.684, 6.082], [4.953, 0.424, 5.45], [7.108, 7.361, 9.226], [9.308, 1.839, 7.467], [9.788, 3.46, 11.156], [9.813, 0.102, 9.935], [0.769, 3.978, 11.617], [0.666, 5.363, 5.01], [6.073, 1.426, 6.132], [3.725, 6.947, 6.316], [9.153, 5.271, 6.284], [5.13, 4.514, 8.124], [1.997, 4.871, 9.393], [9.665, 10.147, 18.074], [10.303, 4.247, 5.825], [4.221, 5.457, 5.858], [9.863, 3.358, 9.542], [0.76, 0.119, 9.071], [8.082, 10.408, 12.295], [6.316, 4.552, 9.218], [3.804, 10.355, 7.717], [9.535, 1.977, 11.762], [2.442, 7.147, 5.38], [4.506, 8.368, 6.078], [0.769, 9.697, 7.715], [0.193, 8.203, 5.616], [7.23, 9.839, 13.569], [5.724, 9.585, 13.013], [7.91, 7.113, 7.779], [4.909, 0.551, 8.667], [1.224, 5.443, 14.096], [7.689, 4.542, 8.35], [4.166, 1.933, 9.068], [3.37, 6.848, 7.912], [1.949, 8.409, 12.228], [7.778, 8.131, 10.48], [9.446, 0.4, 11.517], [1.02, 6.526, 22.551], [1.012, 2.524, 20.983], [1.02, 5.05, 21.168], [4.518, 1.272, 22.564], [0.618, 10.11, 17.359], [2.688, 9.986, 17.118], [2.77, 5.376, 22.984], [2.791, 4.781, 17.829], [6.482, 1.312, 18.418], [7.177, 0.055, 15.004], [6.267, 3.936, 21.457], [6.27, 0.124, 22.99], [1.016, 1.269, 22.563], [8.016, 10.303, 21.169], [2.21, 7.993, 17.059], [5.873, 4.849, 15.666], [6.253, 8.986, 19.294], [6.284, 6.49, 19.187], [6.13, 5.086, 17.744], [8.097, 2.7, 18.887], [8.018, 6.525, 22.554], [4.514, 7.773, 20.976], [1.018, 10.304, 21.162], [7.873, 7.746, 18.716], [2.767, 2.566, 22.938], [8.013, 2.526, 20.978], [4.545, 3.653, 17.509], [4.654, 3.204, 15.154], [6.27, 7.816, 22.931], [8.017, 1.274, 22.562], [4.519, 10.301, 21.175], [2.768, 3.934, 21.462], [9.875, 3.603, 19.334], [5.147, 1.51, 16.125], [5.631, 3.27, 13.5], [1.595, 3.134, 17.204], [6.268, 9.187, 21.459], [9.767, 9.19, 21.448], [4.58, 2.21, 18.892], [2.494, 6.746, 15.49], [9.808, 9.066, 19.318], [4.518, 6.52, 22.559], [2.762, 7.818, 22.929], [9.76, 2.57, 22.94], [8.014, 7.775, 20.969], [1.085, 7.505, 18.775], [7.938, 4.143, 17.506], [9.769, 5.381, 22.982], [4.517, 5.049, 21.168], [4.73, 9.3, 17.234], [9.768, 7.821, 22.919], [4.566, 7.835, 18.842], [4.514, 2.522, 20.978], [2.766, 9.187, 21.454], [2.682, 2.352, 14.569], [2.776, 8.911, 19.278], [1.134, 5.671, 16.823], [4.351, 6.312, 17.44], [6.287, 0.056, 16.814], [9.769, 0.126, 22.979], [6.268, 5.374, 22.982], [2.803, 3.489, 19.401], [2.455, 6.21, 19.206], [1.312, 3.721, 15.285], [2.763, 0.124, 22.982], [3.162, 4.734, 15.614], [8.017, 5.053, 21.166], [1.02, 7.775, 20.965], [6.265, 2.567, 22.933], [9.766, 3.938, 21.463], [7.242, 6.812, 16.867], [2.98, 10.199, 15.153], [6.07, 6.674, 15.125], [5.906, 8.908, 10.811], [9.675, 6.729, 18.35], [6.657, 4.293, 12.156], [9.422, 5.336, 16.698], [3.051, 1.035, 18.393], [1.07, 7.836, 14.596], [0.962, 2.325, 18.906], [5.425, 0.054, 10.091], [2.708, 0.869, 14.169], [6.256, 3.684, 19.374], [3.873, 9.029, 13.388], [3.37, 3.41, 11.166], [4.215, 7.429, 14.644], [4.395, 2.821, 10.208], [8.245, 9.574, 17.458], [9.281, 6.394, 14.824], [9.514, 1.201, 18.528], [7.77, 8.321, 13.959]]}, "structure_after_r2SCAN": {"cell_angstrom": [10.5, 10.5, 28.0], "elements": "O Si O O O Si Si Si Si O O Si O O Si O O Si O O O Si O O O O O Si Si Si O O O O O Si O Si O Si O O O Si Si O O O Si Si O O Si O Si O O O O O O Si O O Si O O O O O O Si Hf O O Hf O Hf O Hf O O Hf O Hf O O O O O Hf Hf Hf O O Hf O O O Hf O Hf O Hf O O O O Hf Hf Hf Hf O Hf O O O Hf O O O O O Hf O Hf O O O O Hf O O O O Hf O O O O O Hf O O Sc Sc O Sc Sc O O Sc O Be O Sc O O Be O O O O", "tags": "0001011010000111101011011110001101000101110000011001111010000110010101112222112111222211111122212211222211112211122221122121221111122111212222111111111111111111111", "positions_angstrom": [[9.705, 2.914, 5.092], [5.353, 4.503, 6.503], [2.316, 9.972, 5.617], [2.904, 5.874, 11.665], [0.91, 6.389, 7.432], [8.513, 7.062, 13.04], [1.703, 9.954, 11.758], [0.956, 6.766, 5.833], [0.319, 6.845, 13.682], [6.154, 0.969, 7.698], [7.594, 1.298, 5.53], [10.492, 2.656, 8.242], [0.578, 3.699, 7.147], [7.124, 6.238, 13.013], [2.372, 4.482, 10.939], [1.918, 7.394, 9.832], [1.845, 10.124, 10.174], [9.18, 1.547, 5.868], [5.899, 8.16, 9.015], [6.654, 5.392, 6.123], [8.748, 4.37, 11.742], [2.878, 7.391, 11.127], [1.204, 1.643, 8.62], [0.231, 10.211, 12.334], [9.985, 7.151, 12.299], [2.834, 0.315, 12.528], [6.024, 3.426, 10.365], [7.882, 5.614, 7.129], [3.874, 9.891, 6.153], [2.011, 6.292, 8.618], [10.347, 3.914, 15.362], [6.551, 5.866, 10.053], [5.508, 2.968, 5.986], [4.322, 8.07, 11.386], [10.183, 0.298, 5.519], [0.75, 9.684, 6.082], [4.953, 0.424, 5.45], [7.193, 7.278, 9.284], [9.308, 1.839, 7.467], [9.972, 3.52, 11.165], [9.853, 0.16, 9.896], [0.937, 4.079, 11.647], [0.666, 5.363, 5.01], [6.073, 1.426, 6.132], [3.725, 6.947, 6.316], [9.153, 5.271, 6.284], [5.13, 4.514, 8.124], [2.073, 4.863, 9.372], [10.159, 10.339, 17.704], [10.303, 4.247, 5.825], [4.221, 5.457, 5.858], [9.946, 3.402, 9.558], [0.793, 0.123, 9.036], [8.167, 10.568, 12.153], [6.319, 4.498, 9.195], [3.804, 10.355, 7.717], [9.824, 2.034, 11.793], [2.442, 7.147, 5.38], [4.506, 8.368, 6.078], [0.769, 9.697, 7.715], [0.193, 8.203, 5.616], [7.412, 9.956, 13.456], [5.909, 9.672, 12.933], [7.91, 7.113, 7.779], [4.909, 0.551, 8.667], [1.427, 5.672, 13.905], [7.689, 4.542, 8.35], [4.161, 1.924, 9.073], [3.37, 6.848, 7.912], [2.095, 8.407, 12.19], [7.899, 7.941, 10.596], [9.588, 0.483, 11.471], [1.499, 6.671, 22.151], [1.49, 2.669, 20.583], [1.498, 5.194, 20.767], [4.997, 1.417, 22.164], [1.076, 10.579, 16.956], [3.117, 10.199, 16.874], [3.248, 5.52, 22.583], [3.222, 4.963, 17.482], [6.975, 1.444, 18.208], [7.391, 0.183, 14.88], [6.746, 4.08, 21.057], [6.748, 0.268, 22.59], [1.495, 1.414, 22.163], [8.494, 10.447, 20.769], [2.457, 8.267, 16.747], [6.21, 4.982, 15.314], [6.699, 9.187, 18.821], [6.689, 6.644, 18.841], [6.56, 5.248, 17.38], [8.566, 2.865, 18.519], [8.497, 6.67, 22.154], [4.993, 7.918, 20.576], [1.497, 10.449, 20.762], [8.288, 7.869, 18.326], [3.245, 2.71, 22.538], [8.492, 2.67, 20.578], [4.965, 3.869, 17.153], [4.966, 3.271, 14.989], [6.749, 7.96, 22.531], [8.496, 1.418, 22.162], [4.998, 10.445, 20.775], [3.247, 4.078, 21.062], [10.335, 3.768, 18.941], [5.379, 1.587, 16.236], [5.929, 3.224, 13.361], [2.022, 3.335, 16.822], [6.746, 9.332, 21.059], [10.246, 9.334, 21.048], [5.042, 2.348, 18.442], [2.646, 6.944, 15.212], [10.428, 9.208, 18.879], [4.997, 6.665, 22.158], [3.24, 7.963, 22.529], [10.239, 2.714, 22.54], [8.492, 7.92, 20.569], [1.49, 7.546, 18.409], [8.331, 4.293, 17.107], [10.248, 5.525, 22.581], [4.996, 5.194, 20.768], [5.081, 9.35, 16.903], [10.247, 7.965, 22.519], [4.92, 7.908, 18.466], [4.993, 2.666, 20.578], [3.245, 9.331, 21.054], [3.081, 2.434, 14.308], [3.224, 9.094, 18.907], [1.526, 5.962, 16.762], [4.788, 6.493, 16.979], [6.698, 0.064, 16.76], [10.248, 0.27, 22.579], [6.747, 5.518, 22.582], [3.254, 3.676, 19.017], [3.107, 6.464, 18.862], [1.688, 3.818, 14.872], [3.242, 0.268, 22.582], [3.435, 4.898, 15.275], [8.496, 5.197, 20.766], [1.499, 7.919, 20.565], [6.744, 2.711, 22.533], [10.245, 4.082, 21.062], [7.606, 6.979, 16.526], [3.37, 10.334, 14.89], [6.239, 6.841, 14.87], [6.082, 8.984, 10.782], [10.015, 6.818, 18.061], [6.827, 4.385, 12.023], [9.762, 5.485, 16.35], [3.384, 1.235, 18.192], [1.079, 7.993, 14.509], [1.457, 2.407, 18.494], [5.466, 0.088, 10.09], [3.002, 0.965, 13.917], [6.697, 3.847, 18.982], [4.049, 9.165, 13.2], [3.481, 3.399, 11.183], [4.361, 7.549, 14.366], [4.481, 2.758, 10.226], [8.739, 9.724, 17.126], [9.39, 6.414, 14.438], [9.915, 1.339, 18.273], [8.011, 8.449, 13.74]]}, "run_times": ["melt and quench of 2 cells with the learned potential PET-MAD, 64 runs (163 atoms): 2,626 to 5,977 s each on 4 vCPUs (AMD EPYC, Intel Xeon).", "r²SCAN relaxation, 128 runs (163 atoms): 97 to 1,027 s each on 16 vCPUs (AMD EPYC, Intel Xeon).", "HSE06 single point, 4 runs (163 atoms): 608 to 987 s each on 16 vCPUs (AMD EPYC, Intel Xeon)."]}